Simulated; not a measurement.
{"formula": "ScFe4Si2", "space_group": "Pnnm", "property": "altermagnetism and spin splitting", "method": {"name": "r²SCAN", "program": "dft", "known_error": "Its classing of a given order agreed with a second analysis for all 137 antiferromagnets in our tests, so it is as sure as the calculated order and structure."}, "notes": ["In the calculated order, spins are opposed in all of the Fe2–Fe2 pairs at 2.43 Å and in none of the Fe1–Fe2 pairs at 2.46 Å. An element's sites are numbered as they come in the structure. The real crystal's pattern can be another.", "The remaining notes are on the crystal's structure and ground state.", "r²SCAN puts the magnetic metals Cr, Fe and Co too low in energy beside many of their compounds, so one that has been made can seem unstable, most of all where that element is among its competing phases.", "r²SCAN can give a metal moments that are too large, or that the real one lacks, and can choose the wrong order."], "values": {"is_altermagnet": false, "largest_spin_moment_within_a_sphere_μB": 2.43, "best_other_order_less_best_altermagnet_meV_per_magnetic_atom": -44}, "structure": {"cell": {"a": 6.451, "b": 7.337, "c": 3.899}, "sites": [["Sc", "2a", 0, 0, 0], ["Fe", "4g", 0.1512, 0.3887, 0], ["Fe", "4g", 0.423, 0.151, 0], ["Si", "4g", 0.2641, 0.6971, 0]], "relaxed_in": "r²SCAN", "starting_structure": "a calculated one from the Materials Project"}, "ground_state": {"method": "r²SCAN", "program": "dft", "energy_above_hull_meV_per_atom": 20, "magnetic_order": "antiferromagnetic"}, "notes_on_the_results": {"notes": ["It isn't an altermagnet, since an inversion takes one spin's atoms to the other's, which makes the two spins' bands the same at every k-point. Of the orders that were searched, the best altermagnet lies 44 meV per Fe higher.", "The remaining notes are on the crystal's structure and ground state.", "The crystal's relaxation began in space group P4_2/mnm with 14 atoms in the primitive cell, and didn't keep that symmetry."]}}